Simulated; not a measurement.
{"formula": "KSrYCl6", "space_group": "P-31c", "property": "orbital make-up of the electronic states", "method": {"name": "r²SCAN+rVV10, with Löwdin's projections of the states", "program": "our DFT code", "known_error": "In our tests on 61 crystals, our DFT code and VASP agreed within 0.05 eV on a centre and 1 point on a share nine times in ten, but another choice of orbitals often changes a share by 10 to 60% of itself, and typically moves a centre by 0.1 eV, or by 0.3 for an early metal's d and 0.7 for a metal's p."}, "notes": ["Our DFT code projects the states on free atoms' orbitals, made orthogonal by Löwdin's method, and our own script averages over energy, so counts and shares are approximate.", "A shell's centre is the mean energy of the middle 80% of its filled states, over all its element's atoms, and its marks are the means around their 10% and 90% points. Its count includes its share of the bonds, so a formally empty shell has one too.", "Energies are from the valence-band top, and states are counted down to −17 eV. A shell may have gaps between its marks, so its centre is a mean and needn't be a level. Weight in a distant band can pull a mark far out, and the centre too.", "The shares of the highest filled and the lowest empty state are means over any states that are degenerate with them. Those within 0.3 eV can differ, since a flatter band nearby can outweigh that state.", "The rest of the states lies in shells that aren't named, such as most elements' outer s, or in no orbital, as between the atoms. Most metals' empty p shells aren't projected on, so their neighbours' counts and shares take in part of that weight.", "The empty d shell of Sr is projected on for the shares, and not for the counts.", "The d shells of Sr and Y are wide enough to take in part of the neighbours' states, so their weight in the filled states can be too high.", "The remaining notes are on the crystal's structure and ground state.", "The gap of a halide in r²SCAN+rVV10 is typically 25 to 35% too narrow, by our tests."], "values": {"filled_shells": {"K 3p": {"electrons_per_atom": 6.0, "centre_eV": -10.83, "lower_mark_eV": -10.9, "upper_mark_eV": -10.8}, "Y 4d": {"electrons_per_atom": 1.6, "centre_eV": null, "lower_mark_eV": null, "upper_mark_eV": -1.0}, "Cl 3p": {"electrons_per_atom": 5.6, "centre_eV": -0.96, "lower_mark_eV": -1.8, "upper_mark_eV": -0.2}}, "shares_within_0.3_eV_of_the_valence_band_top_percent": {"Cl 3p": 98, "Sr 4d": 1, "the rest": 1}, "shares_within_0.3_eV_of_the_conduction_band_bottom_percent": {"Y 4d": 78, "Cl 3p": 10, "Sr 4d": 4, "the rest": 7}, "shares_of_the_highest_filled_state_percent": {"Cl 3p": 99, "the rest": 1}, "shares_of_the_lowest_empty_state_percent": {"Y 4d": 72, "Sr 4d": 10, "Cl 3p": 8, "the rest": 9}}, "structure": {"cell": {"a": 7.269, "c": 12.494}, "sites": [["K", "2b", 0, 0, 0], ["Sr", "2c", "1/3", "2/3", 0.25], ["Y", "2d", "2/3", "1/3", 0.25], ["Cl", "12i", 0.0253, 0.3761, 0.6303]], "relaxed_in": "r²SCAN+rVV10", "starting_structure": "a calculated one from the Alexandria database"}, "ground_state": {"method": "r²SCAN+rVV10", "program": "our DFT code", "energy_above_hull_meV_per_atom": 48, "magnetic_order": "none"}, "notes_on_the_results": {"notes": ["Part of Y 4d lies far down, among the s bands, which pull its lower mark down to −13.1 eV, and can pull its centre too, which comes out at −3.02 eV, so neither is given as a value.", "The highest energy at which K 3p holds most of the states is −10.81 eV, and the next band begins 8.60 eV above that."]}, "run_times": {"this_property": ["Our DFT code, r²SCAN+rVV10 single point with density of states, 2 runs (18 atoms, 48 k-points, 405-point k-mesh for the density of states): 23 to 36 s each on 16 vCPUs.", "Of these, the runs added for the analysis of the shells (methods run: r²SCAN+rVV10) used 9.6 vCPU-minutes.", "Of these, the runs added for the analysis of the band edges (methods run: r²SCAN+rVV10) used 6.1 vCPU-minutes.", "A calculation may also rest on runs that weren't added for it."]}}